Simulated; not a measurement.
{"formula": "SrRhPdP2", "space_group": "I-4m2", "property": "Bader charges", "method": {"name": "r²SCAN, with Bader's analysis of the density", "program": "our DFT code", "known_error": "In our tests on over 100 crystals, our DFT code's and VASP's mean charges of an element differed by 0.01 e in the median, and by about 0.3 e at most, in perchlorates, where our DFT code's match a calculation with all the electrons."}, "notes": ["A Bader charge is not an oxidation state: in a salt it's usually smaller, and in an alloy it also counts how the atoms share the space.", "Our own script averages the atoms' charges, and gives any maximum of the density on a bond between two like atoms of a non-metal or metalloid to those atoms.", "Electrons between the atoms, as in an electride, count as an atom's unless the density has a maximum there."], "values": {"mean_charges_e": {"Sr": 1.38, "Rh": -0.24, "Pd": -0.21, "P": -0.46}, "mean_basin_volumes_Å3": {"Sr": 16.1, "Rh": 17.6, "Pd": 17.0, "P": 17.2}}, "structure": {"cell": {"a": 4.168, "c": 9.801}, "sites": [["Sr", "2a", 0, 0, 0], ["Rh", "2c", 0, 0.5, 0.25], ["Pd", "2d", 0, 0.5, 0.75], ["P", "4e", 0, 0, 0.3849]], "relaxed_in": "r²SCAN", "starting_structure": "a calculated one from the Alexandria database"}, "ground_state": {"method": "r²SCAN", "program": "our DFT code", "energy_above_hull_meV_per_atom": 119, "magnetic_order": "none"}, "run_times": {"this_property": ["Our DFT code, r²SCAN single point with Bader charges (5 atoms, 1,125 k-points): 24 s on 4 vCPUs (Intel Xeon)."]}}